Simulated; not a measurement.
{"formula": "Ni2Pt3Ag", "space_group": "P4/mmm", "property": "relaxed structure and formation energy", "method": {"name": "r²SCAN", "program": "our DFT code", "known_error": "On magnetic metals in our tests, it missed measured formation enthalpies by 0.08 eV per atom and volumes by 2% on average. Its competing phases and elements may have used any of our builds. Put on one zero, their energies agreed within 0.13 meV per atom in nine of ten, but about one magnetic run in fifty ended in another state."}, "notes": ["A learned potential took the relaxation's first steps, and DFT finished it. No distortion of lower symmetry was looked for, except any that an order of spins or orbitals brings, so the crystal may be unstable against one.", "The values with spin–orbit coupling rest on a further run, with no atom moved and the spins started along c. All the others leave it out. In our tests on six compounds, our DFT code and VASP differed by 0.01 eV per atom on average in the coupling's effect on the formation energy.", "The hull is built from a list of measured and predicted phases of these elements, in the same method. Most of those were relaxed by a learned potential and then loosely by DFT, which in a few left the potential's cell as it was.", "In our tests the cohesive energies of 22 transition metals missed by 0.4 eV per atom on average, and a compound carries its elements' errors in proportion.", "The states at the Fermi level are averaged over about 0.1 eV.", "A label such as Pt1 counts that element's sites, in the structure's order.", "The formation energy is relative to ferromagnetic fcc Ni, fcc Pt and fcc Ag.", "Our list of phases has no other structure of this formula, so none was compared.", "r²SCAN can give a metal moments that are too large, or that the real one lacks, and can choose the wrong order."], "structure": {"cell": {"a": 2.746, "c": 11.258}, "sites": [["Ni", "2g", 0, 0, 0.157], ["Pt", "1c", 0.5, 0.5, 0], ["Pt", "2h", 0.5, 0.5, 0.3085], ["Ag", "1b", 0, 0, 0.5]], "relaxed_in": "r²SCAN", "before_relaxation": {"source": "a calculated one from the Alexandria database", "space_group": "P4/mmm", "cell": {"a": 2.749, "c": 11.527}, "sites": [["Ni", "2g", 0, 0, 0.1563], ["Pt", "1c", 0.5, 0.5, 0], ["Pt", "2h", 0.5, 0.5, 0.3092], ["Ag", "1b", 0, 0, 0.5]]}}, "values": {"formation_energy_eV_per_atom": -0.089, "energy_above_hull_meV_per_atom": 26, "cohesive_energy_eV_per_atom": 4.96, "band_gap_eV": 0.0, "states_at_fermi_level_per_eV_per_atom": 0.82, "unenhanced_sommerfeld_coefficient_mJ_per_K2_per_mol_of_atoms": 1.93, "density_g_per_cm3": 15.85, "volume_Å3_per_atom": 14.15, "magnetic_order": "ferromagnetic", "kind_of_order_is_decided_in_this_method": true, "net_moment_μB_per_formula_unit": 2.88, "formation_energy_with_spin_orbit_eV_per_atom": -0.076, "band_gap_with_spin_orbit_eV": 0.0, "states_at_fermi_level_with_spin_orbit_per_eV_per_atom": 0.82, "dimensions_of_bonding": 3, "is_polar": false, "nearest_neighbours_Å": {"Ni–Pt": 2.58, "Ag–Ag": 2.75}, "neighbours": {"Ni": "8 Pt (4 at 2.58 and 4 at 2.63 Å) and 4 Ni at 2.75 Å [cuboctahedron]", "Pt1": "8 Ni at 2.63 Å and 4 Pt at 2.75 Å [cuboctahedron]", "Pt2": "4 Ni at 2.58 Å, 4 Pt at 2.75 Å and 4 Ag at 2.90 Å [cuboctahedron]", "Ag": "4 Ag at 2.75 Å and 8 Pt at 2.90 Å [cuboctahedron]"}, "shortest_distances_of_other_pairs_Å": {"Ni–Ag": 3.86}, "lowest_mixture_of_other_formulas": [{"formula": "NiPt", "space_group": "P4/mmm", "share_of_atoms": 0.667, "formation_energy_eV_per_atom": -0.132, "structure_is_from": "the Materials Project"}, {"formula": "PtAg", "space_group": "R-3m", "share_of_atoms": 0.333, "formation_energy_eV_per_atom": -0.082, "structure_is_from": "the Materials Project"}], "energy_above_that_mixture_meV_per_atom": 26}, "run_times": {"relaxation_and_ground_state": ["The learned potential PET-OMat, first guess at the structure, which DFT may not use (6 atoms): 13 s on 4 vCPUs (AMD EPYC).", "Our DFT code, r²SCAN single point, 17 runs: from 5 s (6 atoms, 392 k-points, light settings) to 40 s (12 atoms, 200 k-points, spin-polarised, light settings) on 4 vCPUs (AMD EPYC), summing to 5.2 min.", "Our DFT code, r²SCAN single point, 4 runs (spin-polarised): from 10 s (12 atoms, 200 k-points, light settings) to 30 s (24 atoms, 128 k-points, light settings) on 16 vCPUs (AMD EPYC), summing to 71 s.", "Our DFT code, r²SCAN relaxation (6 atoms, 484 k-points, spin-polarised, 5 steps): 9 s on 16 vCPUs (AMD EPYC).", "Our DFT code, r²SCAN single point with band energies (6 atoms, 1,296 k-points, bands at 241 k-points, spin-polarised): 15 s on 16 vCPUs (AMD EPYC).", "Our DFT code, r²SCAN single point with density of states (6 atoms, 363 k-points, 2,904-point k-mesh for the density of states, spin-polarised): 12 s on 16 vCPUs (AMD EPYC).", "Our DFT code, r²SCAN+SOC single point with density of states (6 atoms, 363 k-points, 2,904-point k-mesh for the density of states): 25 s on 16 vCPUs (AMD EPYC).", "Together these used 57 vCPU-minutes."]}}